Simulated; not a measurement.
{"formula": "YNiSb", "space_group": "F-43m", "property": "lattice thermal conductivity", "of": {"temperature_K": 600}, "method": {"name": "the phonons' Boltzmann equation with three-phonon, four-phonon and isotope scattering, and wave-like tunnelling between branches, on forces from r²SCAN", "program": "The DFT code, phono3py 4.13 and FourPhonon 1.3, with our own scripts for the force constants", "known_error": "In our test of r²SCAN near 300 K on 44 crystals that are bonded in three dimensions, it lay typically 13% above single crystals' measured values and 50% above polycrystals', and one in ten was off by a factor of 2."}, "notes": ["The conductivity is a mean over directions, for the perfect lattice as it is at 0 K, whether or not that survives to this temperature.", "The force constants were fitted to the forces in 78 randomly displaced supercells, with Born charges found by perturbation theory with r²SCAN.", "The strongest bonds set the cubic forces' share, which says little of a loosely held atom.", "The carriers' medians are weighted by the heat that each mode carries, and that of the free path needn't be the product of the other two. These medians follow whichever modes still carry the heat, so more scattering can raise them.", "Branches are counted from the lowest at each wavevector.", "The phonons' mesh has 4,913 wavevectors, and a listed mode's share of the heat is that of all its equivalent wavevectors together. The modes nearest Γ also stand for the longer waves that the mesh misses, so their shares, and those of the lowest frequencies, depend on the mesh. The four-phonon rates are sampled at random, so the lifetime and share of a mode that is scattered mostly that way can be far off.", "Tunnelling between branches is in the conductivity, and is left out of the shares of the heat and of the medians.", "The grains' walls are taken to scatter every phonon.", "Wavevectors q are in the reciprocal axes of the conventional cell.", "The values leave out spin–orbit coupling."], "caution": "The crystal's structure or ground state is in some doubt; see the notes after the results.", "values": {"conductivity_W_per_m_K": 4.2, "isotopically_pure_conductivity_W_per_m_K": 4.2, "conductivity_in_100_nm_grains_W_per_m_K": 3.5, "frequency_below_which_heat_is_carried_in_100_nm_grains_cm-1": {"50%": 101, "90%": 144}, "percent_of_heat_by_the_lowest_three_branches_in_100_nm_grains": 87, "lattice_thermal_diffusivity_mm2_per_s": 2.2, "isochoric_heat_capacity_MJ_per_m3_K": 1.94, "heat_carriers": {"median_free_path_nm": 11, "median_speed_km_per_s": 2.6, "median_lifetime_ps": 4.0, "percent_of_heat_capacity_that_carries_half_the_heat": 4.1}, "frequency_below_which_heat_is_carried_cm-1": {"50%": 95, "90%": 141}, "percent_of_heat_by_frequency_cm-1": {"0 to 20": 6, "20 to 40": 10, "40 to 60": 10, "60 to 80": 12, "80 to 100": 17, "100 to 120": 18, "120 to 140": 17, "140 to 160": 6, "over 160": 4}, "percent_of_heat_by_branch": {"1": 18, "2": 27, "3": 44, "4": 5, "5": 1, "6": 1, "7 to 9": 4}, "modes_that_carry_the_most_heat": [{"branch": 3, "at": "q = (1/17, 1/17, 1/17)", "equivalent_wavevectors": 8, "frequency_cm-1": 26, "speed_km_per_s": 4.8, "lifetime_ps": 26, "percent_of_heat": 2.8}, {"branch": 2, "at": "q = (1/17, 1/17, 1/17)", "equivalent_wavevectors": 8, "frequency_cm-1": 17, "speed_km_per_s": 3.1, "lifetime_ps": 52, "percent_of_heat": 2.4}, {"branch": 1, "at": "q = (1/17, 1/17, 1/17)", "equivalent_wavevectors": 8, "frequency_cm-1": 17, "speed_km_per_s": 3.1, "lifetime_ps": 52, "percent_of_heat": 2.4}, {"branch": 3, "at": "q = (2/17, 0, 0)", "equivalent_wavevectors": 6, "frequency_cm-1": 33, "speed_km_per_s": 5.3, "lifetime_ps": 21, "percent_of_heat": 1.9}, {"branch": 3, "at": "q = (3/17, 1/17, 1/17)", "equivalent_wavevectors": 24, "frequency_cm-1": 52, "speed_km_per_s": 5.0, "lifetime_ps": 6.5, "percent_of_heat": 1.6}, {"branch": 2, "at": "q = (2/17, 2/17, 0)", "equivalent_wavevectors": 12, "frequency_cm-1": 29, "speed_km_per_s": 3.3, "lifetime_ps": 25, "percent_of_heat": 1.5}, {"branch": 3, "at": "q = (5/17, 3/17, 1/17)", "equivalent_wavevectors": 48, "frequency_cm-1": 88, "speed_km_per_s": 4.3, "lifetime_ps": 4.1, "percent_of_heat": 1.4}, {"branch": 3, "at": "q = (7/17, 3/17, 1/17)", "equivalent_wavevectors": 48, "frequency_cm-1": 112, "speed_km_per_s": 3.9, "lifetime_ps": 5.1, "percent_of_heat": 1.3}], "heat_capacity_weighted_anharmonic_linewidth_percent_of_frequency": 1.8, "cubic_forces_at_classical_thermal_displacements_percent_of_harmonic": 20, "four_phonon_percent_of_heat_carrying_phonons_scattering": 19, "tunnelling_percent_of_conductivity": 3}, "structure": {"cell": {"a": 6.33}, "sites": [["Y", "4a", 0, 0, 0], ["Ni", "4c", 0.25, 0.25, 0.25], ["Sb", "4b", 0.5, 0.5, 0.5]], "relaxed_in": "r²SCAN", "starting_structure": "a measured one from the Crystallography Open Database"}, "ground_state": {"method": "r²SCAN", "program": "dft", "energy_above_hull_meV_per_atom": 0, "magnetic_order": "none"}, "notes_on_the_results": {"notes": ["The conductivity would be 29% higher without four-phonon scattering, and 1% lower in the relaxation-time approximation.", "Our own correction for the longest sound waves, which phono3py's mesh samples poorly, gives 5% of the conductivity.", "Tunnelling isn't calculated again for the mean values without four-phonon scattering, with one isotope of each element and in grains, but is held at 0.12 W/(m K).", "By the fitted force constants, the lowest optical mode at Γ is 165 cm⁻¹, with 56% of its kinetic energy on Ni and 42% on Sb; and the lowest mode of the waves that double the cell, at X, is 96 cm⁻¹, moving the atoms mostly across the wavevector, with 54% of its kinetic energy on Sb and 39% on Y.", "A separate calculation of its harmonic spectrum, by frozen waves, found no imaginary mode at its own wavevectors.", "The remaining notes are on the crystal's structure and ground state.", "Without spin–orbit coupling, a narrow gap in r²SCAN of a compound of Sb, Te, Hg or Tl can be too wide as well as too narrow."]}, "run_times": {"this_property": ["Drawing of randomly displaced supercells: 1 s on 4 vCPUs (AMD EPYC).", "r²SCAN single point, 82 runs: from 11 s (18 atoms, 48 k-points) to 58 s (30 atoms, 80 k-points) on 16 vCPUs (AMD EPYC), summing to 32 min.", "r²SCAN DFPT permittivity and Born charges with their ground state (3 atoms, 7×7×7 k-mesh, further k-points of its own for the field's response): 15 s on 4 vCPUs (AMD EPYC).", "phono3py and FourPhonon, phonon Boltzmann transport with three-phonon scattering and randomly sampled four-phonon processes, after a fit of force constants to given forces (3 atoms, 4,913 three-phonon q-points): 96 s on 16 vCPUs (AMD EPYC).", "Together these used 9.0 vCPU-hours."]}}